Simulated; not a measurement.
{"formula": "TlMnGe2Br8", "space_group": "P-1", "property": "Bader charges", "method": {"name": "r²SCAN+U+rVV10 (U = 1.7 eV on Mn), with Bader's analysis of the density", "program": "our DFT code", "known_error": "In our tests on over 100 crystals, our DFT code's and VASP's mean charges of an element differed by 0.01 e in the median, and by about 0.3 e at most, in perchlorates, where our DFT code's match a calculation with all the electrons."}, "notes": ["Sites are numbered by element in the order of the structure's list, and are given only where an element's atoms differ by 0.05 e or more.", "A Bader charge is not an oxidation state: in a salt it's usually smaller, and in an alloy it also counts how the atoms share the space.", "Our own script averages the atoms' charges, and gives any maximum of the density on a bond between two like atoms of a non-metal or metalloid to those atoms.", "The values leave out spin–orbit coupling.", "The remaining notes are on the crystal's structure and ground state.", "In our tests on five chlorides and bromides, the gap in r²SCAN with a U was up to 1.5 eV too narrow.", "r²SCAN+U+rVV10 can choose the wrong magnetic order, or give one to a crystal that really has none."], "caution": "The crystal's structure or ground state is in some doubt; see the notes after the results.", "structure": {"cell": {"a": 6.256, "b": 7.317, "c": 8.6, "alpha": 93.88, "beta": 93.68, "gamma": 110.6}, "sites": [["Tl", "1a", 0, 0, 0], ["Mn", "1b", 0, 0, 0.5], ["Ge", "2i", 0.3106, 0.657, 0.6743], ["Br", "2i", 0.0604, 0.7561, 0.3164], ["Br", "2i", 0.2629, 0.3091, 0.3275], ["Br", "2i", 0.3243, 0.6842, 0.9573], ["Br", "2i", 0.3472, 0.0368, 0.676]], "relaxed_in": "r²SCAN+U+rVV10 (U = 1.7 eV on Mn)", "starting_structure": "a calculated one from the Alexandria database"}, "values": {"mean_charges_e": {"Tl": 0.75, "Mn": 1.41, "Ge": 1.0, "Br": -0.52}, "charges_of_unlike_sites_e": {"Br1": -0.51, "Br2": -0.58, "Br3": -0.51, "Br4": -0.48}, "mean_basin_volumes_Å3": {"Tl": 33.2, "Mn": 11.0, "Ge": 20.8, "Br": 35.0}}, "ground_state": {"method": "r²SCAN+U+rVV10", "program": "our DFT code", "energy_above_hull_meV_per_atom": 124, "magnetic_order": "ferromagnetic", "kind_of_order_is_decided_in_this_method": false}, "notes_on_the_results": {"notes": ["The remaining notes are on the crystal's structure and ground state.", "The magnetic order is undecided, since the lowest states are too close to rank with confidence."]}, "run_times": {"this_property": ["Our DFT code, r²SCAN+U+rVV10 single point with Bader charges (12 atoms, 144 k-points, spin-polarised): 89 s on 16 vCPUs (Intel Xeon)."]}}